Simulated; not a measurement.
{"series": "Wet etching by H₃PO₄, with 1 further water molecule: Si–OSiH₃, with OH or OSiH₃ on the centre", "what_changes": "the number of OSiH₃ groups on the centre", "about": "These values are gathered from the members' own records, and the series may have further members that aren't given here. A pair of members is compared in the methods that have both. The methods disagree on it if two put it in opposite orders, each by more than any stated margin, and it's otherwise too close to tell if one is within that margin. Signs are counted likewise. A percentage is null where the mean size is within the margin. Agreement between methods doesn't show that they're right.", "quantities": [{"quantity": "the free-energy barrier at 25 °C, in kJ/mol, as the largest rise from the separate reactants, their complex or an intermediate", "methods_and_checks": ["Each cluster is a free molecule, whose name gives the bond that breaks after a dash, or as atoms 1 and 2 of its SMILES, and one step's rate isn't a film's etch rate. The functionals' values are def2-TZVPD single points by PySCF 2.15.1, in SMD water unless another continuum is named, on B3LYP-D4's structures, which a learned potential proposed, and with B3LYP-D4's vibrations. Any CCSD(T) is Psi4 1.11's DLPNO, with MP2's correction to the basis limit and ωB97M-V's solvation. The separate reactants are the cluster alone, and the etchant with its waters, each at 1 mol/L but for water, which is pure. Every method's barrier is along the path whose top is the lowest found by ωB97M-V, though it may start from a minimum beside that path, and every method's highest free energy is on that same path, which needn't be the lowest by the other methods. These calculations missed their check against measurements. ωB97M-V's barriers are 13 kJ/mol (17%) off on average for molecules in water, and order 49 of 53 clearly different pairs rightly, but its differences are about as far off as the measured ones are large. Against films' etch rates it's 27 kJ/mol (30%) off for Si, Ge and their compounds, and 44 (54%) too low for metals' oxides. It orders only 24 of 35 clear pairs of films rightly, and wrongly makes nitride faster than silica in dilute HF, and Ge slower than Si in H₂O₂."], "members": [{"member": "Si(OH)₃–OSiH₃", "note": "Associative.", "ωB97M-V": 76.8, "PBE0-D3(BJ)": 71.1, "r²SCAN-D4": 65.1, "LC-ωPBE-D3(BJ)": 72.9, "ωB97M-V in C-PCM": 75.8}, {"member": "Si(OSiH₃)(OH)₂–OSiH₃", "note": "Associative. Its record lists a doubt.", "ωB97M-V": 82.0, "PBE0-D3(BJ)": 76.0, "r²SCAN-D4": 70.8, "LC-ωPBE-D3(BJ)": 77.1, "ωB97M-V in C-PCM": 82.6}], "agreement": {"margin": 4.0, "all methods": {"on_each_member's_sign": {"agree": 2, "disagree": 0}, "on_each_pair's_order": {"agree": 1, "disagree": 0}}, "PBE0-D3(BJ) against ωB97M-V": {"on_each_member's_sign": {"agree": 2, "disagree": 0}, "on_each_pair's_order": {"agree": 1, "disagree": 0}, "mean_difference": -5.85, "mean_absolute_difference_as_percent_of_the_mean_size": 7.4, "mean_absolute_difference_in_changes_between_members_as_percent_of_their_mean_size": 5.8}, "r²SCAN-D4 against ωB97M-V": {"on_each_member's_sign": {"agree": 2, "disagree": 0}, "on_each_pair's_order": {"agree": 1, "disagree": 0}, "mean_difference": -11.5, "mean_absolute_difference_as_percent_of_the_mean_size": 14.4, "mean_absolute_difference_in_changes_between_members_as_percent_of_their_mean_size": 9.6}, "LC-ωPBE-D3(BJ) against ωB97M-V": {"on_each_member's_sign": {"agree": 2, "disagree": 0}, "on_each_pair's_order": {"agree": 1, "disagree": 0}, "mean_difference": -4.4, "mean_absolute_difference_as_percent_of_the_mean_size": 5.5, "mean_absolute_difference_in_changes_between_members_as_percent_of_their_mean_size": 19.2}, "ωB97M-V in C-PCM against ωB97M-V": {"on_each_member's_sign": {"agree": 2, "disagree": 0}, "on_each_pair's_order": {"agree": 1, "disagree": 0}, "mean_difference": -0.2, "mean_absolute_difference_as_percent_of_the_mean_size": 1.0, "mean_absolute_difference_in_changes_between_members_as_percent_of_their_mean_size": 30.8}}}, {"quantity": "the path's highest free energy above the separate reactants at 25 °C, in kJ/mol", "methods_and_checks": ["Each cluster is a free molecule, whose name gives the bond that breaks after a dash, or as atoms 1 and 2 of its SMILES, and one step's rate isn't a film's etch rate. The functionals' values are def2-TZVPD single points by PySCF 2.15.1, in SMD water unless another continuum is named, on B3LYP-D4's structures, which a learned potential proposed, and with B3LYP-D4's vibrations. Any CCSD(T) is Psi4 1.11's DLPNO, with MP2's correction to the basis limit and ωB97M-V's solvation. The separate reactants are the cluster alone, and the etchant with its waters, each at 1 mol/L but for water, which is pure. Every method's barrier is along the path whose top is the lowest found by ωB97M-V, though it may start from a minimum beside that path, and every method's highest free energy is on that same path, which needn't be the lowest by the other methods. These calculations missed their check against measurements. ωB97M-V's barriers are 13 kJ/mol (17%) off on average for molecules in water, and order 49 of 53 clearly different pairs rightly, but its differences are about as far off as the measured ones are large. Against films' etch rates it's 27 kJ/mol (30%) off for Si, Ge and their compounds, and 44 (54%) too low for metals' oxides. It orders only 24 of 35 clear pairs of films rightly, and wrongly makes nitride faster than silica in dilute HF, and Ge slower than Si in H₂O₂."], "members": [{"member": "Si(OH)₃–OSiH₃", "ωB97M-V": 76.8, "PBE0-D3(BJ)": 71.1, "r²SCAN-D4": 65.1, "LC-ωPBE-D3(BJ)": 72.9, "ωB97M-V in C-PCM": 75.8}, {"member": "Si(OSiH₃)(OH)₂–OSiH₃", "ωB97M-V": 82.0, "PBE0-D3(BJ)": 76.0, "r²SCAN-D4": 70.8, "LC-ωPBE-D3(BJ)": 77.1, "ωB97M-V in C-PCM": 82.6}], "agreement": {"margin": 4.0, "all methods": {"on_each_member's_sign": {"agree": 2, "disagree": 0}, "on_each_pair's_order": {"agree": 1, "disagree": 0}}, "PBE0-D3(BJ) against ωB97M-V": {"on_each_member's_sign": {"agree": 2, "disagree": 0}, "on_each_pair's_order": {"agree": 1, "disagree": 0}, "mean_difference": -5.85, "mean_absolute_difference_as_percent_of_the_mean_size": 7.4, "mean_absolute_difference_in_changes_between_members_as_percent_of_their_mean_size": 5.8}, "r²SCAN-D4 against ωB97M-V": {"on_each_member's_sign": {"agree": 2, "disagree": 0}, "on_each_pair's_order": {"agree": 1, "disagree": 0}, "mean_difference": -11.5, "mean_absolute_difference_as_percent_of_the_mean_size": 14.4, "mean_absolute_difference_in_changes_between_members_as_percent_of_their_mean_size": 9.6}, "LC-ωPBE-D3(BJ) against ωB97M-V": {"on_each_member's_sign": {"agree": 2, "disagree": 0}, "on_each_pair's_order": {"agree": 1, "disagree": 0}, "mean_difference": -4.4, "mean_absolute_difference_as_percent_of_the_mean_size": 5.5, "mean_absolute_difference_in_changes_between_members_as_percent_of_their_mean_size": 19.2}, "ωB97M-V in C-PCM against ωB97M-V": {"on_each_member's_sign": {"agree": 2, "disagree": 0}, "on_each_pair's_order": {"agree": 1, "disagree": 0}, "mean_difference": -0.2, "mean_absolute_difference_as_percent_of_the_mean_size": 1.0, "mean_absolute_difference_in_changes_between_members_as_percent_of_their_mean_size": 30.8}}}, {"quantity": "the free energy of the whole reaction with the neutral reagent, between separate molecules with no explicit water at 25 °C, in kJ/mol", "methods_and_checks": ["Each cluster is a free molecule, whose name gives the bond that breaks after a dash, or as atoms 1 and 2 of its SMILES, and one step's rate isn't a film's etch rate. The functionals' values are def2-TZVPD single points by PySCF 2.15.1, in SMD water unless another continuum is named, on B3LYP-D4's structures, which a learned potential proposed, and with B3LYP-D4's vibrations. Any CCSD(T) is Psi4 1.11's DLPNO, with MP2's correction to the basis limit and ωB97M-V's solvation. The separate reactants are the cluster alone, and the etchant with its waters, each at 1 mol/L but for water, which is pure.", "Against eight measured equilibria, ωB97M-V's net reactions are 28 kJ/mol (109%) too favourable for the four in which HF replaces a borate's OH, and 6 (47%) off on average for the rest."], "members": [{"member": "Si(OH)₃–OSiH₃", "ωB97M-V": 12.1, "PBE0-D3(BJ)": 12.0, "r²SCAN-D4": 12.3, "LC-ωPBE-D3(BJ)": 12.2, "CCSD(T)": 12.9, "ωB97M-V in C-PCM": 11.0}, {"member": "Si(OSiH₃)(OH)₂–OSiH₃", "ωB97M-V": 14.0, "PBE0-D3(BJ)": 14.1, "r²SCAN-D4": 15.2, "LC-ωPBE-D3(BJ)": 12.8, "CCSD(T)": 15.6, "ωB97M-V in C-PCM": 17.2}], "agreement": {"margin": 4.0, "all methods": {"on_each_member's_sign": {"agree": 2, "disagree": 0}, "on_each_pair's_order": {"agree": 0, "disagree": 0, "too_close_to_tell": 1}}, "PBE0-D3(BJ) against ωB97M-V": {"on_each_member's_sign": {"agree": 2, "disagree": 0}, "on_each_pair's_order": {"agree": 0, "disagree": 0, "too_close_to_tell": 1}, "mean_difference": 0.0, "mean_absolute_difference_as_percent_of_the_mean_size": 0.8, "mean_absolute_difference_in_changes_between_members_as_percent_of_their_mean_size": null}, "r²SCAN-D4 against ωB97M-V": {"on_each_member's_sign": {"agree": 2, "disagree": 0}, "on_each_pair's_order": {"agree": 0, "disagree": 0, "too_close_to_tell": 1}, "mean_difference": 0.7, "mean_absolute_difference_as_percent_of_the_mean_size": 5.4, "mean_absolute_difference_in_changes_between_members_as_percent_of_their_mean_size": null}, "LC-ωPBE-D3(BJ) against ωB97M-V": {"on_each_member's_sign": {"agree": 2, "disagree": 0}, "on_each_pair's_order": {"agree": 0, "disagree": 0, "too_close_to_tell": 1}, "mean_difference": -0.55, "mean_absolute_difference_as_percent_of_the_mean_size": 5.0, "mean_absolute_difference_in_changes_between_members_as_percent_of_their_mean_size": null}, "CCSD(T) against ωB97M-V": {"on_each_member's_sign": {"agree": 2, "disagree": 0}, "on_each_pair's_order": {"agree": 0, "disagree": 0, "too_close_to_tell": 1}, "mean_difference": 1.2, "mean_absolute_difference_as_percent_of_the_mean_size": 9.2, "mean_absolute_difference_in_changes_between_members_as_percent_of_their_mean_size": null}, "ωB97M-V in C-PCM against ωB97M-V": {"on_each_member's_sign": {"agree": 2, "disagree": 0}, "on_each_pair's_order": {"agree": 0, "disagree": 0, "too_close_to_tell": 1}, "mean_difference": 1.05, "mean_absolute_difference_as_percent_of_the_mean_size": 16.5, "mean_absolute_difference_in_changes_between_members_as_percent_of_their_mean_size": null}}}]}